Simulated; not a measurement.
{"formula": "AgPuF6", "space_group": "R-3", "property": "effective masses", "method": {"name": "r²SCAN without spin–orbit coupling or phonons, as the bare bands' conductivity masses, averaged over each edge's carriers at 300 K", "program": "The DFT code and BoltzTraP2 26.3.1"}, "notes": ["A carrier's mass is the harmonic mean over directions.", "The distance to the next band is the least at one k-point, among the states within 0.1 eV of the edge.", "A density-of-states mass is that of one band with both spins which would hold as many carriers.", "The moments are held in their order, which a real crystal may have lost at 300 K. Another order, even of nearly the same energy, can halve or double a heavy mass.", "Values are capped at 50 mₑ. A heavier mass is only rough, and the interpolation's noise can make it far too light.", "In reality an actinide's 5f bands are much changed by spin–orbit coupling and by correlation, which are left out, so the figures for any edge that is made of them are only a rough guide.", "Coordinates of k are in the reciprocal axes of the conventional cell.", "The remaining notes are on the crystal's structure and ground state.", "A partly filled 5f shell has several states in r²SCAN, and a calculation can end in one that is up to 0.1 eV per atom above the lowest, with another gap and another ranking of the magnetic orders.", "r²SCAN puts the filled 5f levels of plutonium too high and the empty ones too low, so the real gap may be much wider than r²SCAN's, as it was by 1.5 to 2 eV in our tests of three dioxides.", "r²SCAN can choose the wrong magnetic order, or give one to a crystal that really has none."], "caution": "Some of these results are doubtful; see the notes after them.", "values": {"electron_mass_mₑ": "over 50", "electron_masses_by_direction_mₑ": {"in the ab plane": "over 50", "along c": "over 50"}, "electron_density_of_states_mass_mₑ": 40, "effective_density_of_conduction_states_at_300_K_per_cm3": 6.4e+21, "conduction_bottom_at": "zone-boundary point k = (0, 0.5, 1)", "distance_to_the_next_conduction_band_of_its_spin_eV": 0.4, "distance_to_the_conduction_bottom_of_the_other_spin_eV": 0.43, "hole_mass_mₑ": 12, "hole_masses_by_direction_mₑ": {"in the ab plane": 20, "along c": 6.9}, "hole_density_of_states_mass_mₑ": 11, "effective_density_of_valence_states_at_300_K_per_cm3": 8.8e+20, "valence_top_at": "zone-boundary point k = (0, 0.5, 1)", "distance_to_the_next_valence_band_of_its_spin_eV": 0.0, "distance_to_the_valence_top_of_the_other_spin_eV": 0.12}, "structure": {"cell": {"a": 5.597, "c": 16.298}, "sites": [["Ag", "3a", 0, 0, 0], ["Pu", "3b", 0, 0, 0.5], ["F", "18f", 0.0146, 0.3874, 0.2416]], "relaxed_in": "r²SCAN", "starting_structure": "a calculated one from the Alexandria database"}, "ground_state": {"method": "r²SCAN", "program": "dft", "energy_above_hull_meV_per_atom": 57, "magnetic_order": "ferromagnetic", "kind_of_order_is_decided_in_this_method": false}, "notes_on_the_results": {"notes": ["Electrons, whose edge lies at the zone-boundary point k = (0, 0.5, 1): 14000 mₑ in the ab plane and 56000 along c, with a harmonic mean of 19000. Their density-of-states mass, that of one band with both spins which would hold as many carriers as all their valleys do, is 40.4 mₑ. At the edge's own wavevector, the next band of its spin lies 0.55 eV higher. Among the states within 0.1 eV of the edge, that vertical distance falls to about 0.40 eV. The other spin's edge lies about 0.43 eV higher.", "The gap of these bands, 0.58 eV, is well under HSE06's, 1.67, so their edges may be other states than the real ones, or have other shapes.", "The remaining notes are on the crystal's structure and ground state.", "Started from a learned potential's guess instead, DFT relaxes the crystal into another form, with space group Fm-3m and 21.47 Å³ per atom, which is 3 meV per atom lower.", "Another structure of this formula, one built by analogy with a form of AgUF₆, in space group P4_2/mcm, lies 9 meV per atom below the crystal.", "The ground state's moments on plutonium are the spins alone, without the orbital moments that spin–orbit coupling brings. The real moments on plutonium, and their order, may be quite different, or they may vanish.", "The magnetic order is undecided, since the lowest states are too close to rank with confidence.", "The gap depends on the order: in r²SCAN and on the same k-points, another state, with opposed spins and no net moment, has a gap that is 0.07 eV wider."], "on_the_method": {"known_error": "We have no test on magnets or on bands as narrow as its electrons' and holes', whose masses depend strongly on the functional, and whose real carriers often hop as small polarons."}}, "run_times": {"this_property": ["r²SCAN single point with band energies, 5 runs (8 atoms, 392 k-points, spin-polarised): from 20 s (bands at 1 k-point) to 39 s (bands at 320 k-points) on 16 vCPUs, summing to 2.6 min.", "BoltzTraP2, band interpolation and Boltzmann transport (8 atoms, 7 bands, 269 irreducible k-points): 6 s on 4 vCPUs (AMD EPYC).", "Together these used 42 vCPU-minutes."]}}